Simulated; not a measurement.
{"formula": "Li4SmDy3S8", "space_group": "R-3m", "property": "band gap", "method": {"name": "HSE06, without phonons or spin–orbit coupling", "program": "our DFT code", "known_error": "In our tests on six semiconductors with 4f electrons in the core, HSE06's gap was narrower than the measured one, mostly an edge of absorption, by 0.35 eV on average and by up to 0.6."}, "notes": ["Whether the gap is direct is left open, since the calculated cell is nearly 4 copies of a smaller one, whose bands it folds together.", "Real 4f levels can lie within the gap, and absorb light below it.", "The remaining notes are on the crystal's structure and ground state.", "Sm and Dy are calculated as trivalent, with their 4f electrons held in the core, so those moments and levels are left out. Their PAW files are pslibrary's, regenerated with an added f projector that was set by agreement with VASP.", "Sm's empty 4f level may really lie below the conduction band, and narrow the gap."], "structure": {"cell": {"a": 7.854, "c": 18.536}, "sites": [["Li", "3a", 0, 0, 0], ["Li", "9e", 0.5, 0, 0], ["Sm", "3b", 0, 0, 0.5], ["Dy", "9d", 0.5, 0, 0.5], ["S", "6c", 0, 0, 0.2496], ["S", "18h", 0.1641, 0.8359, 0.083]], "relaxed_in": "r²SCAN", "starting_structure": "a calculated one from the Alexandria database"}, "values": {"band_gap_eV": 2.79, "gap_type": null, "least_direct_gap_eV": null}, "ground_state": {"method": "r²SCAN", "program": "our DFT code", "energy_above_hull_meV_per_atom": 2, "band_gap_eV": 2.27, "magnetic_order_without_4f_moments": "none"}, "run_times": {"this_property": ["Our DFT code, HSE06 single point with band energies (16 atoms, 3×3×3 k-mesh, bands at 3 k-points): 1.8 min on 16 vCPUs (Intel Xeon)."]}}